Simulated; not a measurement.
{"formula": "CuFeIBr3", "space_group": "P1", "property": "effective masses", "method": {"name": "r²SCAN+U+rVV10 without spin–orbit coupling or phonons, as the bare bands' conductivity masses, averaged over each edge's carriers at 300 K", "program": "The DFT code and BoltzTraP2 26.3.1"}, "notes": ["A carrier's mass is the harmonic mean over directions.", "The distance to the next band is the least at one k-point, among the states within 0.1 eV of the edge.", "Spin–orbit coupling on its heavy atoms can change the masses markedly.", "The moments are held in their order, which a real crystal may have lost at 300 K. Another order, even of nearly the same energy, can halve or double a heavy mass.", "Values are capped at 50 mₑ. A heavier mass is only rough, and the interpolation's noise can make it far too light.", "These masses can depend strongly on the U, and with the same U two codes differed by a quarter in one of our tests. Real carriers in such a crystal may hop as small polarons, which are left out.", "The remaining notes are on the crystal's structure and ground state.", "r²SCAN binds monovalent Cu in halides too weakly against divalent Cu and the metal, by 0.3 to 0.5 eV for each Cu atom in our tests against measurement. So it makes the real CuCl, CuBr and CuI unstable, and halides with less Cu too stable.", "In our tests on five chlorides and bromides, the gap in r²SCAN with a U was up to 1.5 eV too narrow.", "r²SCAN+U+rVV10 can choose the wrong magnetic order, or give one to a crystal that really has none."], "caution": "Some of these results are doubtful; see the notes after them.", "structure": {"cell": {"a": 5.706, "b": 5.759, "c": 6.714, "alpha": 114, "beta": 114.86, "gamma": 90.42}, "sites": [["Cu", "1a", 0, 0, 0], ["Fe", "1a", 0.7373, 0.2306, 0.488], ["I", "1a", 0.1374, 0.6139, 0.7467], ["Br", "1a", 0.379, 0.362, 0.2443], ["Br", "1a", 0.625, 0.1221, 0.7471], ["Br", "1a", 0.8666, 0.8759, 0.2482]], "relaxed_in": "r²SCAN+U+rVV10 (U = 2.5 eV on Fe)", "starting_structure": "a calculated one from the Open Quantum Materials Database"}, "values": {"electron_mass_mₑ": 12, "electron_masses_by_direction_mₑ": {"at 12° from [110]": 5.8, "at 12° from [1−10]": 15, "at 7° from the normal to the ab plane": "over 50"}, "electron_density_of_states_mass_mₑ": 11, "effective_density_of_conduction_states_at_300_K_per_cm3": 8.9e+20, "distance_to_the_next_conduction_band_of_its_spin_eV": 0.09, "hole_mass_mₑ": 3.7, "hole_masses_by_direction_mₑ": {"at 4° from [1−10]": 1.8, "at 7° from the normal to the ab plane": 5.3, "at 6° from [110]": 20}, "hole_density_of_states_mass_mₑ": 6.6, "effective_density_of_valence_states_at_300_K_per_cm3": 4.2e+20, "distance_to_the_next_valence_band_of_its_spin_eV": 0.0}, "ground_state": {"method": "r²SCAN+U+rVV10", "program": "dft", "energy_above_hull_meV_per_atom": 91, "magnetic_order": "antiferromagnetic"}, "notes_on_the_results": {"notes": ["Electrons: 5.81 mₑ at 12° from [110], 15.0 at 12° from [1−10] and 55 at 7° from the normal to the ab plane, with a harmonic mean of 11.7. Their density-of-states mass, with all bands and valleys, is 10.8 mₑ. At the edge's own wavevector, the next band of its spin lies 0.28 eV higher. Among the states within 0.1 eV of the edge, that vertical distance falls to about 0.09 eV.", "The gap of these bands, 1.01 eV, is well under HSE06's, 1.98, but HSE06 can overstate the gaps of such compounds, so either may be the nearer.", "The magnetic cell is twice as large as the crystal's primitive cell. That folds the bands, so the next band can be the same one, brought from another wavevector."], "on_the_method": {"known_error": "We have no test on magnets or on bands as narrow as its electrons' and holes', whose masses depend strongly on the functional and the U, and whose real carriers often hop as small polarons."}}, "run_times": {"this_property": ["r²SCAN+U+rVV10 single point with band energies, 5 runs (12 atoms, 120 k-points, spin-polarised): from 60 s (bands at 76 k-points) to 2.5 min (bands at 305 k-points) on 16 vCPUs (Intel Xeon), summing to 8.9 min.", "BoltzTraP2, band interpolation and Boltzmann transport (12 atoms, 22 bands, 604 irreducible k-points): 10 s on 4 vCPUs (AMD EPYC).", "Together these used 2.4 vCPU-hours."]}}